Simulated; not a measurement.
{"formula": "TiW3", "space_group": "Fm-3m", "property": "thermal expansion", "method": {"name": "the quasi-harmonic approximation to first order (Grüneisen's relation), by finite displacements in r²SCAN", "program": "The DFT code for the forces and stresses, with our own scripts for the phonons and their sums", "known_error": "In our test of r²SCAN on 24 metals, mostly elements, the mean coefficient near 300 K was typically 10% from the measured one, and nine in ten were within 27%."}, "notes": ["The phonons are frozen waves at 3 special wavevectors, in supercells of up to 16 atoms, with the crystal pulled and pushed by up to 0.8%.", "The modes and the stiffness are kept as at 0 K, so above 300 K a real crystal's coefficient usually rises further than these do.", "The full quasi-harmonic approximation, which lets the crystal soften as it swells and here, as a simplification, takes each frequency as a straight line in the strain, is no surer than the first order.", "In our test, a finer set of wavevectors typically moved the Grüneisen parameter of a group of modes by under 0.1, but by up to 0.4, and its mean frequency by up to 6%.", "The listed modes are at the volume of 0 K, and their Grüneisen parameters are for pressure from all sides. A single mode's is less sure than a group's, above all at a low frequency.", "Left out are defects, melting and other changes of phase, and any anharmonicity beyond the modes' shift with strain.", "A mean coefficient is over the directions, and at one temperature unless a range is named. The bulk moduli are Reuss's bound. Those at 0 and 300 K are the static lattice's at those temperatures' volumes, so they have only the softening that comes from swelling. The modes are grouped by frequency, and their Grüneisen parameters are weighted by heat capacity. Those, the thermal pressures and any compliances are at the volume of 0 K with zero-point motion, and the mean coefficient is the thermal pressure over three times the modulus there.", "Wavevectors q are in the reciprocal axes of the conventional cell.", "The values leave out spin–orbit coupling."], "caution": "The crystal's structure or ground state is in some doubt; see the notes after the results.", "structure": {"cell": {"a": 6.32}, "sites": [["Ti", "4a", 0, 0, 0], ["W", "4b", 0.5, 0.5, 0.5], ["W", "8c", 0.25, 0.25, 0.25]], "relaxed_in": "r²SCAN", "starting_structure": "an ordered model of a disordered alloy, made by putting other elements into a structure from the Materials Project or the Crystallography Open Database and relaxing it with the learned potential PET-OMat"}, "values": {"mean_linear_expansion_at_300_K_1e-6_per_K": 5.3, "mean_linear_expansion_by_temperature_1e-6_per_K": {"100 K": 3.3, "200 K": 4.9, "300 K": 5.3, "400 K": 5.5, "500 K": 5.6, "700 K": 5.7, "1000 K": 5.9, "1300 K": 6.0}, "mean_linear_expansion_from_300_to_1000_K_1e-6_per_K": 5.7, "fully_quasi_harmonic_expansion_at_300_K_1e-6_per_K": 5.4, "electrons_part_of_expansion_1e-6_per_K": 0.1, "mean_gruneisen_parameter_at_300_K": 1.64, "mean_frequency_by_third_of_the_modes_cm-1": {"lowest": 119, "middle": 162, "highest": 257}, "gruneisen_parameter_by_third_of_the_modes": {"lowest": 1.4, "middle": 1.8, "highest": 1.8}, "part_of_mean_expansion_by_third_of_the_modes_1e-6_per_K": {"lowest": 1.5, "middle": 1.9, "highest": 1.7}, "thermal_pressure_at_300_K_MPa_per_K": 4.1, "zero_point_swelling_percent_of_volume": 0.22, "volume_at_300_K_Å3_per_atom": 15.86, "density_at_300_K_g_per_cm3": 15.69, "static_bulk_modulus_GPa": 260, "bulk_modulus_at_0_K_GPa": 258, "bulk_modulus_at_300_K_GPa": 256, "heat_capacity_at_constant_pressure_at_300_K_J_per_K_mol_atoms": 24.0, "specific_heat_at_300_K_J_per_g_K": 0.16, "electrons_part_of_heat_capacity_J_per_K_mol_atoms": 0.5, "calculated_wavevectors": [{"at": "q = (1/2, 0, 0)", "percent_of_zone": 25.0, "modes_as_cm-1_and_gruneisen_parameter": [[61, 1.6], [61, 1.6], [124, 1.6], [149, 1.8], [151, 1.5], [151, 1.5], [175, 1.9], [180, 2.17], [180, 2.17], [282, 1.49], [282, 1.68], [282, 1.68]]}, {"at": "q = (1/2, 1/2, 0)", "percent_of_zone": 50.0, "modes_as_cm-1_and_gruneisen_parameter": [[96, 1.4], [101, 1.2], [144, 1.4], [146, 1.4], [149, 1.7], [153, 1.5], [174, 2.05], [180, 1.92], [181, 1.93], [281, 1.66], [286, 1.56], [289, 1.59]]}, {"at": "W", "percent_of_zone": 25.0, "modes_as_cm-1_and_gruneisen_parameter": [[133, 1.3], [133, 1.3], [134, 1.1], [139, 1.3], [139, 1.5], [158, 2.1], [158, 2.1], [163, 1.6], [183, 2.47], [265, 1.87], [284, 1.64], [284, 1.64]]}]}, "ground_state": {"method": "r²SCAN", "program": "dft", "energy_above_hull_meV_per_atom": 35, "magnetic_order": "none"}, "notes_on_the_results": {"notes": ["The wavevectors were chosen by the learned potentials PET-OMAD and PET-MAD, which give 5.6 and 4.7 × 10⁻⁶/K for the mean coefficient, on structures that the potentials relaxed and DFT didn't. In our tests such a set typically missed a denser one's mean coefficient by 1%, and one time in ten by 4%.", "No mode at these wavevectors has a negative Grüneisen parameter.", "In DFT the crystal has no imaginary mode at the wavevectors that were calculated for these numbers, near the volume that zero-point motion gives it. The electrons are smeared by 0.25 eV, which can hide an instability that comes from states near the Fermi level. The crystal is stable throughout the zone in the learned potentials PET-OMAD, PET-MAD and PET-OMat, on structures that the potentials relaxed and DFT didn't.", "A separate calculation of its harmonic spectrum, by frozen waves, found no imaginary mode at its own wavevectors.", "The remaining notes are on the crystal's structure and ground state.", "Another structure of this formula, one built by analogy with a form of TiMo₃, in space group Immm, lies 12 meV per atom below the crystal."]}, "run_times": {"this_property": ["The learned potential PET-OMAD, relaxation, and quasi-harmonic phonons in supercells (4-atom unit cell): 35 s on 4 vCPUs (AMD EPYC).", "The learned potential PET-MAD, relaxation, and quasi-harmonic phonons in supercells (4-atom unit cell): 46 s on 4 vCPUs (AMD EPYC).", "The learned potential PET-OMat, relaxation, and quasi-harmonic phonons in supercells (4-atom unit cell): 31 s on 4 vCPUs (AMD EPYC).", "r²SCAN single point, 6 runs (4 atoms, 13×13×13 k-mesh): 8 to 11 s each on 4 vCPUs (AMD EPYC), summing to 56 s.", "r²SCAN single point, 10 runs (16 atoms): from 16 s (112 k-points) to 27 s (150 k-points) on 16 vCPUs (AMD EPYC), summing to 3.6 min.", "Together these used 69 vCPU-minutes."]}}